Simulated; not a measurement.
{"formula": "Sc6Cu2Al", "space_group": "Immm", "property": "electric field gradients and quadrupole couplings", "method": {"name": "r²SCAN", "program": "dft", "known_error": "In our tests on 74 crystals, none a known magnet or with a U, 83 quadrupole couplings lay typically 10% from the measured ones, but small ones can be far off, and in four salts with nearly degenerate d orbitals Fe's Mössbauer splittings were mostly 1.6 to 3 times too large."}, "notes": ["The gradients are for atoms at rest. Vzz is the tensor's principal value of largest size. A coupling is the size of eQVzz/h, for the isotope's tabulated quadrupole moment Q (Stone, IAEA, INDC(NDS)-0833, 2021). A site's number counts its element's sites in the structure's order.", "The gradients are those of the magnetic state, whose order, uneven filling of the orbitals or slight distortion can give a site a gradient or an asymmetry that the structure's symmetry forbids. Where it makes a site's atoms differ, the largest is given. An NQR line leaves out the hyperfine field of that order, which would split it."], "caution": "Some of these results are doubtful; see the notes after them.", "values": {"sites": {"Sc1": {"Vzz_1e21_V_per_m2": 0.84, "asymmetry": 0.87, "isotope": "45Sc", "quadrupole_coupling_size_MHz": 4.45, "highest_NQR_line_MHz": 0.876}, "Sc2": {"Vzz_1e21_V_per_m2": -1.66, "asymmetry": 0.78, "isotope": "45Sc", "quadrupole_coupling_size_MHz": 8.86, "highest_NQR_line_MHz": 1.78}, "Sc3": {"Vzz_1e21_V_per_m2": -3.31, "asymmetry": 0.44, "isotope": "45Sc", "quadrupole_coupling_size_MHz": 17.6, "highest_NQR_line_MHz": 3.69}, "Cu1": {"Vzz_1e21_V_per_m2": 8.09, "asymmetry": 0.77, "Vzz_axis": "along c", "isotope": "63Cu", "quadrupole_coupling_size_MHz": 43.0, "highest_NQR_line_MHz": 23.5}, "Cu2": {"Vzz_1e21_V_per_m2": -2.9, "asymmetry": 0.34, "Vzz_axis": "along a", "isotope": "63Cu", "quadrupole_coupling_size_MHz": 15.4, "highest_NQR_line_MHz": 7.86}, "Al1": {"Vzz_1e21_V_per_m2": 0.71, "asymmetry": 0.49, "isotope": "27Al", "quadrupole_coupling_size_MHz": 2.51, "highest_NQR_line_MHz": 0.722}, "Al2": {"Vzz_1e21_V_per_m2": 1.01, "asymmetry": 0.83, "isotope": "27Al", "quadrupole_coupling_size_MHz": 3.58, "highest_NQR_line_MHz": 0.974}}}, "structure": {"cell": {"a": 8.839, "b": 8.983, "c": 9.316}, "sites": [["Sc", "8l", 0, 0.2132, 0.1796], ["Sc", "8m", 0.2947, 0, 0.2371], ["Sc", "8n", 0.3161, 0.2806, 0], ["Cu", "4e", 0.1414, 0, 0], ["Cu", "4i", 0, 0, 0.3719], ["Al", "2b", 0, 0.5, 0.5], ["Al", "2d", 0.5, 0, 0.5]], "relaxed_in": "r²SCAN", "starting_structure": "a calculated one from the Alexandria database"}, "ground_state": {"method": "r²SCAN", "program": "dft", "energy_above_hull_meV_per_atom": 31, "magnetic_order": "ferromagnetic", "kind_of_order_is_decided_in_this_method": false}, "notes_on_the_results": {"notes": ["By Löwdin's projections, Cu1's d orbitals hold 9.65 electrons, and dxy + dx²−y² − (dxz + dyz)/2 − dz² is +0.01, with z along the axis of Vzz; Cu2's d orbitals hold 9.66 electrons, and dxy + dx²−y² − (dxz + dyz)/2 − dz² is 0.00, with z along the axis of Vzz. These counts move charge from anions to cations, so they compare only between sites with like neighbours, and to about 0.03 electron. A positive imbalance makes Vzz more positive, but uneven p orbitals, which aren't counted, often outweigh it.", "At Sc1, Sc2, Sc3, Al1 and Al2, a coarser mesh of k-points may change the gradient by up to a quarter, or by 0.04 × 10²¹ V/m² where it is small.", "Where the asymmetry is near 1, Vzz's sign and axis say little.", "The remaining notes are on the crystal's structure and ground state.", "The magnetic order is undecided, since the lowest states are too close to rank with confidence. DFT often gives a metal weak moments that the real one lacks, so this one's may not be real."]}, "run_times": {"this_property": ["r²SCAN single point with electric field gradients, 2 runs (18 atoms, spin-polarised): 72 s (256 k-points) and 1.7 min (500 k-points) on 16 vCPUs (AMD EPYC).", "r²SCAN single point (18 atoms, 256 k-points, spin-polarised): 74 s on 16 vCPUs (AMD EPYC).", "Together these used 66 vCPU-minutes."]}}